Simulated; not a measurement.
{"formula": "PdPtSb", "space_group": "Pnma", "property": "electric field gradients and quadrupole couplings", "method": {"name": "r²SCAN", "program": "our DFT code", "known_error": "These runs use's own PAW data, which differ from the ground state's."}, "notes": ["The gradients are for atoms at rest. Vzz is the tensor's principal value of largest size. A coupling is the size of eQVzz/h, for the isotope's tabulated quadrupole moment Q (Stone, IAEA, INDC(NDS)-0833, 2021).", "Spin–orbit coupling is left out, which can move the gradients at and beside Pt and Sb. In our tests it moved some heavy elements' by next to nothing, and Bi's in Bi₂Se₃ by over half.", "We haven't compared a gradient at Pt with measurement, so the known error doesn't cover it."], "caution": "Some of these results are doubtful; see the notes after them.", "structure": {"cell": {"a": 7.953, "b": 4.507, "c": 6.144}, "sites": [["Pd", "4c", 0.062, 0.25, 0.127], ["Pt", "4c", 0.4067, 0.25, 0.9191], ["Sb", "4c", 0.2502, 0.25, 0.5343]], "relaxed_in": "r²SCAN", "starting_structure": "a calculated one from the Alexandria database"}, "values": {"sites": {"Pd": {"Vzz_1e21_V_per_m2": 3.28, "asymmetry": 0.57, "isotope": "105Pd", "quadrupole_coupling_size_MHz": 52.3, "highest_NQR_line_MHz": 14.9}, "Pt": {"Vzz_1e21_V_per_m2": -6.46, "asymmetry": 0.6, "Vzz_axis": "along b"}, "Sb": {"Vzz_1e21_V_per_m2": 17.1, "asymmetry": 0.19, "isotope": "121Sb", "quadrupole_coupling_size_MHz": 225, "highest_NQR_line_MHz": 67.0}}}, "ground_state": {"method": "r²SCAN", "program": "our DFT code", "energy_above_hull_meV_per_atom": 82, "magnetic_order": "none"}, "notes_on_the_results": {"notes": ["At Pt, a coarser mesh of k-points changes the gradient by 9%.", "By Löwdin's projections in our DFT code, Pt's d orbitals hold 9.12 electrons, and dxy + dx²−y² − (dxz + dyz)/2 − dz² is +0.06, with z along the axis of Vzz. These counts move charge from anions to cations, so they compare only between sites with like neighbours, and to about 0.03 electron. A positive imbalance makes Vzz more positive, but uneven p orbitals, which aren't counted, often outweigh it.", "The gradient at Pd and Pt is what is left of large parts that cancel. In our repeats of gradients over 0.3 × 10²¹ V/m² that passed our other checks, our DFT code's and VASP's sizes differed by over a quarter at 3 of 36 sites of Pd.", "At Pd and Sb, a coarser mesh of k-points may change the gradient by up to a quarter, or by 0.04 × 10²¹ V/m² where it is small."]}, "run_times": {"this_property": ["Our DFT code, r²SCAN single point with electric field gradients (12 atoms, 840 k-points): 2.5 min on 4 vCPUs (Intel Xeon).", "Our DFT code, r²SCAN single point with electric field gradients on a coarser k-mesh as a check (12 atoms, 384 k-points): 34 s on 4 vCPUs (Intel Xeon).", "Our DFT code, r²SCAN single point (12 atoms, 420 k-points): 30 s on 16 vCPUs (Intel Xeon).", "Together these used 20 vCPU-minutes."]}}